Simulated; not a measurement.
{"formula": "SrRhSbO6", "space_group": "P312", "property": "band gap", "method": {"name": "HSE06, without phonons or spin–orbit coupling", "program": "dft", "known_error": "In our one test on a magnet of a 4d or 5d metal HSE06's gap was about 2 eV wider than the measured one, and in 44 magnetic insulators of 3d metals it missed by 0.7 eV on average."}, "notes": ["Whether the gap is direct is judged in the zone of the magnetic cell, which is twice as large as the crystal's primitive cell and folds its bands.", "HSE06 with spin–orbit coupling isn't set up here for magnets.", "Spin–orbit coupling, which is left out, may change this gap.", "The remaining notes are on the crystal's structure and ground state.", "The ground state's two gaps alone don't show whether spin–orbit coupling has inverted the bands.", "The magnetic orders were compared without spin–orbit coupling, which is strong on Rh, and can change which is lowest.", "r²SCAN can choose the wrong magnetic order, or give one to a crystal that really has none."], "caution": "Some of these results are doubtful; see the notes after them.", "structure": {"cell": {"a": 5.234, "c": 5.391}, "sites": [["Sr", "1a", 0, 0, 0], ["Rh", "1d", "1/3", "2/3", 0.5], ["Sb", "1f", "2/3", "1/3", 0.5], ["O", "6l", 0.0049, 0.3805, 0.2962]], "relaxed_in": "r²SCAN", "starting_structure": "a calculated one from the Alexandria database"}, "values": {"band_gap_eV": 1.4, "gap_type": "indirect", "least_direct_gap_eV": 1.47, "band_gap_with_spin_orbit_eV": null}, "ground_state": {"method": "r²SCAN", "program": "dft", "energy_above_hull_meV_per_atom": 82, "band_gap_eV": 0.18, "band_gap_with_spin_orbit_eV": 0.09, "magnetic_order": "antiferromagnetic"}, "notes_on_the_results": {"notes": ["HSE06 can hold up moments and open a false gap in a compound of a 4d or 5d metal that is really a metal, as many ruthenates and molybdates are."]}, "run_times": {"this_property": ["HSE06 single point with band energies (18 atoms, 32 k-points, bands at 3 k-points, spin-polarised): 85 s on 16 vCPUs (AMD EPYC)."]}}